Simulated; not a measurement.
{"material": "amorphous Si₄₅Ba₃₀B₁₈La₇ oxide", "family": "silicate glasses and oxynitrides", "design": {"base": "Si", "second": "La", "second_percent": 7, "third": "Ba", "third_percent": 30, "fourth": "B", "fourth_percent": 18, "nitrogen": 0}, "nominal_atomic_percent": {"B": 6.99, "Ba": 11.65, "La": 2.72, "O": 61.17, "Si": 17.48}, "method": "One cell of this glass, which learned potentials quenched from the melt and DFT then relaxed. One cell's values scatter about the glass's. Springs kept the hot anions from pairing. So fast a quench leaves more disorder than a real glass has, and the composition may really crystallise or unmix. VASP then calculated the cells in r²SCAN+rVV10 at one k-point, without spin. A learned potential proposes how the ions follow a strain or a field, and directions in which it slides are pinned. That can leave one cell's modulus a fifth too high. The moduli are Voigt's averages, an upper bound. Neighbours are counted within 1.32 times the cation's usual distance to its three nearest anions, and their means are over the cations. The mean bond length averages each kind of bond's median. The formation energy is from the elements' crystals and molecules, with no correction. The electrons' responses are plain r²SCAN's. The spectrum is of independent electrons on a finer mesh, with the empty bands raised by HSE06's shift. Tauc's line is fitted where α is 30,000 to 200,000 per cm, and no gap is given where it ends well below the cells' lowest transitions. The index is at 633 nm, from ε∞ in a finite field, with that spectrum's dispersion.", "check_against_measurements": {"summary": "Against measurements on dense films and bulk glasses of oxides and oxynitrides, this method's mean error, and its root-mean-square error in a change, were: density 1% low and 5% (45 cases); Young's modulus 18% low and 21% (29 cases); index 1% high and 3% (34 cases); dielectric constant κ 3% low and 37% (76 cases); Tauc gap 13% low and 23% (31 cases, and 1 with no value). Over amorphous materials of all sorts, they were 1% high and 2% for 50 bond lengths, and 1% high and 13% for 53 coordination numbers. No formation energy or thermal conductivity was compared.", "properties": {"density": {"bar": "met", "least_change_taken_as_resolved": "12%"}, "Young's modulus": {"bar": "missed, with an error in a change of 21% (23% among films), against a bar of 11% and 64% for predicting no change", "least_change_taken_as_resolved": "26%"}, "refractive index": {"bar": "missed, with an error in a change of 4.1% among films, against a bar of 3.5% and 19% for predicting no change", "least_change_taken_as_resolved": "7%"}, "dielectric constant κ": {"bar": "missed, with an error in a change of 37% (45% among films), against a bar of 15% and 90% for predicting no change", "least_change_taken_as_resolved": "57%"}, "Tauc gap": {"bar": "missed, with an error in a change of 23%, against a bar of 9% and 39% for predicting no change", "least_change_taken_as_resolved": "26%"}, "mean bond length": {"bar": "missed, with an error in a change of 2.7% among films, against a bar of 2% and 22% for predicting no change", "least_change_taken_as_resolved": "4%"}, "mean coordination number": {"bar": "missed, with an error in a change of 13% (15% among films), against a bar of 10% and 69% for predicting no change", "least_change_taken_as_resolved": "17%"}}}, "atoms_in_the_cell": {"B": 8, "Ba": 12, "La": 2, "O": 63, "Si": 18}, "density_g_per_cm3": 3.807, "youngs_modulus_gpa": 54.812, "mean_coordination": 5.175, "mean_bond_length_angstrom": 2.23, "formation_energy_ev_per_atom": -3.09, "static_dielectric_constant": 8.856, "refractive_index": 1.651, "tauc_gap_ev": 6.175, "bulk_modulus_gpa": 42.737, "shear_modulus_gpa": 21.307, "electronic_dielectric_constant": 2.684, "hse06_gap_between_levels_at_gamma_ev": 5.797, "failures": [], "structure_from_the_learned_potential": {"cubic_cell_side_angstrom": 11.614, "positions_angstrom": {"B": [[5.434, 3.117, 8.082], [9.274, 10.547, 0.387], [8.939, 8.409, 4.687], [3.209, 0.571, 0.797], [6.953, 0.743, 5.012], [4.811, 11.23, 5.435], [11.166, 9.918, 1.946], [10.205, 8.125, 9.916]], "Ba": [[6.818, 6.492, 10.385], [10.229, 3.387, 8.135], [2.12, 10.974, 3.454], [9.527, 6.967, 1.794], [4.277, 2.948, 3.696], [7.155, 8.79, 7.368], [8.968, 1.628, 2.391], [0.429, 7.249, 6.328], [0.852, 2.939, 0.655], [4.66, 11.059, 9.294], [2.369, 6.942, 2.74], [10.228, 11.236, 5.26]], "La": [[6.454, 10.211, 2.603], [1.308, 9.278, 11.223]], "O": [[9.091, 3.919, 4.365], [3.702, 0.693, 5.574], [11.152, 9.031, 9.367], [9.661, 2.612, 0.235], [10.981, 7.222, 10.752], [5.96, 2.2, 8.96], [2.297, 2.771, 5.939], [4.45, 10.118, 6.374], [11.094, 3.64, 2.706], [2.908, 6.601, 9.171], [8.388, 5.063, 0.65], [6.844, 1.596, 11.285], [7.732, 11.544, 4.272], [9.385, 10.986, 10.701], [3.994, 5.598, 4.256], [10.379, 9.726, 0.756], [9.381, 1.876, 6.039], [4.829, 10.817, 4.094], [7.538, 6.325, 7.836], [6.352, 6.553, 3.407], [8.31, 10.879, 1.228], [6.04, 0.276, 5.92], [1.166, 5.273, 10.66], [2.77, 9.249, 9.426], [0.594, 1.227, 4.515], [5.208, 3.295, 0.863], [0.575, 11.341, 8.972], [8.474, 8.718, 3.561], [3.003, 4.433, 1.788], [6.084, 1.134, 2.138], [3.139, 7.98, 7.116], [10.32, 4.693, 10.504], [4.751, 8.342, 2.273], [6.171, 5.388, 5.69], [4.562, 2.701, 7.129], [4.41, 0.821, 0.051], [7.967, 3.706, 10.07], [10.97, 10.947, 2.765], [9.411, 8.269, 5.84], [2.687, 1.102, 8.068], [11.534, 3.725, 5.424], [2.466, 11.116, 0.407], [7.073, 7.805, 1.162], [3.749, 4.908, 10.912], [5.138, 7.804, 5.406], [7.166, 10.684, 9.12], [10.933, 5.956, 4.095], [2.895, 1.386, 1.82], [5.128, 8.203, 8.956], [8.48, 1.344, 9.196], [9.66, 10.864, 8.135], [5.199, 5.909, 1.136], [2.621, 8.697, 4.728], [8.925, 8.075, 9.743], [11.376, 5.87, 8.413], [7.929, 3.884, 6.763], [0.587, 9.005, 2.007], [0.759, 2.299, 9.627], [5.809, 4.419, 8.149], [7.068, 2.178, 4.836], [0.077, 9.773, 6.85], [0.324, 1.621, 7.109], [2.478, 7.256, 0.095]], "Si": [[3.323, 1.76, 6.706], [7.317, 2.23, 9.89], [0.728, 2.317, 5.634], [3.555, 8.031, 8.7], [8.598, 11.309, 9.33], [1.086, 1.224, 8.539], [2.608, 6.057, 10.653], [4.252, 4.621, 0.828], [11.382, 5.805, 9.989], [5.333, 6.335, 4.672], [3.8, 8.709, 5.801], [5.618, 1.713, 0.744], [9.081, 3.99, 11.34], [8.375, 2.956, 5.481], [11.19, 10.246, 8.264], [5.832, 7.193, 1.973], [6.885, 5.111, 7.101], [10.711, 4.362, 4.073]]}}, "structure_relaxed_by_dft": {"cubic_cell_side_angstrom": 11.543, "positions_angstrom": {"B": [[5.378, 3.176, 8.035], [9.219, 10.482, 0.352], [8.945, 8.311, 4.661], [3.186, 0.561, 0.812], [6.902, 0.699, 5.03], [4.752, 11.175, 5.437], [11.103, 9.862, 1.913], [10.159, 8.086, 9.877]], "Ba": [[6.777, 6.455, 10.299], [10.139, 3.389, 8.113], [2.093, 10.916, 3.457], [9.459, 6.947, 1.729], [4.304, 2.92, 3.68], [7.143, 8.732, 7.28], [8.923, 1.595, 2.416], [0.446, 7.156, 6.316], [0.822, 2.854, 0.683], [4.632, 11.004, 9.174], [2.31, 6.855, 2.73], [10.198, 11.135, 5.212]], "La": [[6.425, 10.113, 2.598], [1.315, 9.209, 11.137]], "O": [[8.982, 3.944, 4.358], [3.659, 0.728, 5.558], [11.108, 8.964, 9.287], [9.577, 2.558, 0.244], [10.945, 7.193, 10.721], [5.884, 2.236, 8.904], [2.25, 2.822, 5.904], [4.351, 10.067, 6.365], [10.99, 3.682, 2.684], [2.841, 6.523, 9.088], [8.27, 4.997, 0.714], [6.814, 1.521, 11.183], [7.676, 11.403, 4.314], [9.338, 10.964, 10.61], [3.986, 5.569, 4.241], [10.333, 9.665, 0.713], [9.352, 1.853, 5.956], [4.801, 10.763, 4.094], [7.631, 6.28, 7.779], [6.345, 6.517, 3.366], [8.25, 10.781, 1.204], [5.987, 0.265, 5.958], [1.154, 5.201, 10.653], [2.779, 9.173, 9.345], [0.567, 1.272, 4.458], [5.204, 3.237, 0.826], [0.595, 11.285, 8.935], [8.453, 8.627, 3.55], [2.983, 4.375, 1.754], [6.09, 1.113, 2.144], [3.117, 7.87, 7.037], [10.224, 4.686, 10.511], [4.694, 8.272, 2.259], [6.192, 5.399, 5.659], [4.529, 2.778, 7.053], [4.4, 0.744, 0.066], [7.899, 3.689, 10.02], [10.891, 10.906, 2.715], [9.417, 8.207, 5.82], [2.673, 1.184, 8.051], [11.423, 3.768, 5.401], [2.374, 11.088, 0.414], [7.013, 7.793, 1.125], [3.754, 4.843, 10.806], [5.133, 7.8, 5.344], [7.131, 10.594, 9.03], [10.806, 5.996, 4.069], [2.935, 1.38, 1.853], [5.118, 8.078, 8.851], [8.408, 1.347, 9.063], [9.632, 10.793, 8.046], [5.185, 5.844, 1.113], [2.581, 8.63, 4.674], [8.874, 8.049, 9.743], [11.296, 5.816, 8.403], [7.836, 3.791, 6.762], [0.589, 8.943, 2.002], [0.699, 2.32, 9.593], [5.764, 4.48, 8.127], [7.012, 2.13, 4.799], [0.159, 9.721, 6.786], [0.306, 1.635, 7.068], [2.504, 7.195, 0.088]], "Si": [[3.287, 1.823, 6.669], [7.256, 2.214, 9.806], [0.687, 2.351, 5.594], [3.535, 7.934, 8.62], [8.558, 11.246, 9.23], [1.066, 1.255, 8.502], [2.597, 5.982, 10.584], [4.241, 4.556, 0.799], [11.311, 5.755, 9.982], [5.329, 6.314, 4.636], [3.761, 8.651, 5.748], [5.611, 1.653, 0.735], [8.987, 3.95, 11.317], [8.307, 2.924, 5.449], [11.168, 10.185, 8.194], [5.789, 7.138, 1.937], [6.883, 5.097, 7.073], [10.59, 4.397, 4.053]]}}, "run_times": ["melt and quench on the learned potential PET-MAD-S 1.6, 6 runs (98 to 103 atoms): 8,142 to 10,499 s each on 4 vCPUs (AMD EPYC).", "r²SCAN+rVV10 relaxation in VASP, 6 runs (98 to 103 atoms): 346 to 5,572 s each on 16 vCPUs (AMD EPYC, Intel Xeon).", "r²SCAN response to a field in VASP, 4 runs (98 to 103 atoms): 1,150 to 2,269 s each on 16 vCPUs (AMD EPYC, Intel Xeon).", "r²SCAN+rVV10 force constants in VASP, 4 runs (98 to 103 atoms): 722 to 956 s each on 16 vCPUs (AMD EPYC, Intel Xeon).", "r²SCAN+rVV10 elastic constants in VASP, 6 runs (98 to 103 atoms): 865 to 1,674 s each on 16 vCPUs (AMD EPYC, Intel Xeon).", "HSE06 levels in VASP, 4 runs (98 to 103 atoms): 173 to 363 s each on 16 vCPUs (AMD EPYC, Intel Xeon).", "r²SCAN optical spectrum in VASP, 4 runs (98 to 103 atoms): 595 to 787 s each on 16 vCPUs (AMD EPYC, Intel Xeon)."]}